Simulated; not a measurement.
{"formula": "ZnSb2O6", "space_group": "P4_2/mnm", "property": "an insulator's quasiparticle gap, as photoemission measures it", "method": {"name": "G₀W₀, starting from the crystal as relaxed in r²SCAN", "program": "dft", "settings": {"start": "r²SCAN"}, "as_run": ["G₀W₀ from r²SCAN, by the DFT code, on the structure that r²SCAN relaxed in the DFT code, with the screening's full dependence on frequency and without spin–orbit coupling or phonons."], "by_quantity": ["band gap, least direct gap: G₀W₀ from r²SCAN"], "in_general": "One step of many-body perturbation theory corrects a starting functional's band edges for screened exchange and correlation. Excitons, phonons and spin–orbit coupling, which usually lower absorption edges, are left out. Started from r²SCAN it averaged 0.1 eV above 24 simple solids' measured gaps, and started from HSE06 0.3, scattering by 0.2. From r²SCAN, shallow filled d levels left gaps too narrow, by 1.4 eV in CuCl and 0.5 in ZnO, probably partly because our basis is incomplete. The DFT code calculates the quasiparticle levels. Our own scripts extrapolate them in plane waves and k-points, interpolate the corrections onto the crystal's denser bands, and for heavy atoms may estimate spin–orbit coupling from its effect in r²SCAN."}, "notes": ["G₀W₀ from r²SCAN, by the DFT code, on the structure that r²SCAN relaxed in the DFT code, with the screening's full dependence on frequency and without spin–orbit coupling or phonons."], "structure": {"cell": {"a": 4.682, "c": 9.294}, "sites": [["Zn", "2a", 0, 0, 0], ["Sb", "4e", 0, 0, 0.3322], ["O", "4f", 0.3111, 0.3111, 0], ["O", "8j", 0.3007, 0.3007, 0.3267]], "relaxed_in": "r²SCAN", "starting_structure": "a measured one from the Crystallography Open Database"}, "values": {"band_gap_by_G₀W₀_from_r²SCAN_in_eV": 3.24, "least_direct_gap_by_G₀W₀_from_r²SCAN_in_eV": 3.24, "excess_of_the_least_direct_gap_over_the_band_gap_by_G₀W₀_from_r²SCAN_in_eV": 0}, "notes_on_the_results": {"notes": ["Band gap by G₀W₀: 3.24 eV, direct, at Γ. Other k-points, in another valley or along a flat band, lie so near an edge in energy that whether the gap is direct is too close to tell. Taken at face value, the valence band is 0.06 eV lower at a point near k = (0.43, 0, 0) than at Γ. In r²SCAN the valence-band top is at a point near k = (0.43, 0, 0), where G₀W₀'s band is too near its own top to tell which is higher. Here k is in the reciprocal axes of the conventional cell.", "In r²SCAN, G₀W₀'s two edge states lie 1.67 eV apart. With bare exact exchange in place of r²SCAN's exchange and correlation they would lie 11.3 eV apart, so screening takes back 8.0 eV. The quasiparticles' weights Z are 0.77 at the top and 0.83 at the bottom.", "Convergence: 32 k-points, with the screening and the empty bands cut off at 100 eV, give an unconverged 2.95 eV. Extrapolating the mesh, from 18 and 32 points, changes that by 0.00 eV. Extrapolating the basis, by runs with harder PAW files and cutoffs of up to 260 eV on a coarser mesh, and by a remainder that is fitted to higher cutoffs in small cells, changes it by +0.30 eV. The numerical error is about ±0.07 eV, mostly from the basis."], "on_the_method": {"caveats": ["The numerical error is about ±0.07 eV, mostly from the basis."], "uncertainty_of_the_calculation": {"band gap": "0.07 eV"}}}, "run_times": {"this_calculation": ["G₀W₀@r²SCAN quasiparticle energies with their ground state, 5 runs (18 atoms): from 17 s (4 k-points, 541 bands, 100 eV screening cutoff) to 54 s (32 k-points, 541 bands, 100 eV screening cutoff) on 4 vCPUs (Intel Xeon), summing to 3.0 min.", "G₀W₀@r²SCAN quasiparticle energies with their ground state (18 atoms, 4 k-points, 2,037 bands, 260 eV screening cutoff): 44 s on 16 vCPUs (Intel Xeon).", "r²SCAN single point with band energies, 2 runs (18 atoms, 75 k-points): 6 s (bands at 2 k-points) and 11 s (bands at 8 k-points) on 4 vCPUs.", "r²SCAN+SOC single point with band energies (18 atoms, 75 k-points, with a search for the band edges over many further k-points): 13 s on 16 vCPUs (Intel Xeon).", "Together these used 28 vCPU-minutes."]}}